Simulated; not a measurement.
{"formula": "Ti5FeRu4", "space_group": "P4/mmm", "property": "orbital make-up of the electronic states", "method": {"name": "r²SCAN, with Löwdin's projections of the states", "program": "our DFT code", "known_error": "In our tests on 61 crystals, our DFT code and VASP agreed within 0.05 eV on a centre and 1 point on a share nine times in ten, but another choice of orbitals often changes a share by 10 to 60% of itself, and typically moves a centre by 0.1 eV, or by 0.3 for an early metal's d and 0.7 for a metal's p."}, "notes": ["Our DFT code projects the states on free atoms' orbitals, made orthogonal by Löwdin's method, and our own script averages over energy, so counts and shares are approximate.", "A shell's centre is the mean energy of the middle 80% of its filled states, over all its element's atoms, and its marks are the means around their 10% and 90% points. Its count includes its share of the bonds, so a formally empty shell has one too.", "Energies are from the Fermi level, and states are counted down to −12 eV, or −17 for Ti 3d. A shell may have gaps between its marks, so its centre is a mean and needn't be a level. Weight in a distant band can pull a mark far out, and the centre too.", "Densities of states are of both spins, and are converged to about 5%, except beside narrow peaks and in dips. Those at the Fermi level are averaged over about 0.1 eV, so beside a steep edge they take in its tail.", "The rest of the states lies in shells that aren't named, such as most elements' outer s, or in no orbital, as between the atoms. Most metals' empty p shells aren't projected on, so their neighbours' counts and shares take in part of that weight.", "The remaining notes are on the crystal's structure and ground state.", "r²SCAN puts the magnetic metals Cr, Fe and Co too low in energy beside many of their compounds, so one that has been made can seem unstable, most of all where that element is among its competing phases.", "r²SCAN can give a metal moments that are too large, or that the real one lacks, and can choose the wrong order."], "caution": "The crystal's structure or ground state is in some doubt; see the notes after the results.", "structure": {"cell": {"a": 3.052, "c": 15.207}, "sites": [["Ti", "1a", 0, 0, 0], ["Ti", "2g", 0, 0, 0.2027], ["Ti", "2g", 0, 0, 0.4048], ["Fe", "1d", 0.5, 0.5, 0.5], ["Ru", "2h", 0.5, 0.5, 0.101], ["Ru", "2h", 0.5, 0.5, 0.3029]], "relaxed_in": "r²SCAN", "starting_structure": "a calculated one from the Alexandria database"}, "values": {"filled_shells": {"Ti 3d": {"electrons_per_atom": 2.8, "centre_eV": -2.55, "lower_mark_eV": -4.4, "upper_mark_eV": -0.9}, "Fe 3d": {"electrons_per_atom": 6.9, "centre_eV": -1.89, "lower_mark_eV": -3.3, "upper_mark_eV": -0.7}, "Ru 4d": {"electrons_per_atom": 7.4, "centre_eV": -2.96, "lower_mark_eV": -4.5, "upper_mark_eV": -1.4}}, "states_at_the_fermi_level_per_eV_per_atom": 0.26, "mean_states_per_eV_per_atom_in_ranges_from_the_fermi_level": {"−1.5 to 0 eV": 0.71, "−0.3 to 0 eV": 0.25, "0 to 0.3 eV": 0.27, "0 to 1.5 eV": 1.08}, "shares_at_the_fermi_level_percent": {"Ti 3d": 46, "Ru 4d": 18, "Fe 3d": 11, "the rest": 25}, "states_at_the_fermi_level_per_eV_per_atom_of_its_element": {"Ti 3d": 0.24, "Fe 3d": 0.3, "Ru 4d": 0.12}}, "ground_state": {"method": "r²SCAN", "program": "our DFT code", "energy_above_hull_meV_per_atom": 4, "magnetic_order": "antiferromagnetic", "kind_of_order_is_decided_in_this_method": false}, "notes_on_the_results": {"notes": ["Within 1.5 eV of the Fermi level the density of states, per eV and atom and averaged over about 0.1 eV, is highest (2.32) at +1.25 eV. Within 1.5 eV of the Fermi level it is lowest (0.25) at −0.05 eV.", "The remaining notes are on the crystal's structure and ground state.", "The magnetic order is undecided, since the lowest states are too close to rank with confidence."]}, "run_times": {"this_property": ["Our DFT code, r²SCAN single point with density of states (20 atoms, 432 k-points, 1,323-point k-mesh for the density of states, spin-polarised): 3.2 min on 16 vCPUs (AMD EPYC)."]}}